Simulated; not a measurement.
{"formula": "Ti5Zn", "space_group": "Cmmm", "property": "electric field gradients and quadrupole couplings", "method": {"name": "r²SCAN", "program": "dft", "known_error": "In our tests on 74 crystals, none a known magnet or with a U, 83 quadrupole couplings lay typically 10% from the measured ones, but small ones can be far off, and in four salts with nearly degenerate d orbitals Fe's Mössbauer splittings were mostly 1.6 to 3 times too large."}, "notes": ["The gradients are for atoms at rest. Vzz is the tensor's principal value of largest size. A coupling is the size of eQVzz/h, for the isotope's tabulated quadrupole moment Q (Stone, IAEA, INDC(NDS)-0833, 2021). A site's number counts its element's sites in the structure's order.", "The gradients are those of the magnetic state, whose order, uneven filling of the orbitals or slight distortion can give a site a gradient or an asymmetry that the structure's symmetry forbids. Where it makes a site's atoms differ, the largest is given. An NQR line leaves out the hyperfine field of that order, which would split it.", "The remaining notes are on the crystal's structure and ground state.", "r²SCAN can give a metal moments that are too large, or that the real one lacks, and can choose the wrong order."], "caution": "Some of these results are doubtful; see the notes after them.", "values": {"sites": {"Ti1": {"Vzz_1e21_V_per_m2": -1.8, "asymmetry": 0.26, "isotope": "49Ti", "quadrupole_coupling_size_MHz": 10.8, "highest_NQR_line_MHz": 2.29}, "Ti2": {"Vzz_1e21_V_per_m2": 0.87, "asymmetry": 0.29, "isotope": "49Ti", "quadrupole_coupling_size_MHz": 5.22, "highest_NQR_line_MHz": 1.11}, "Ti3": {"Vzz_1e21_V_per_m2": -0.31, "asymmetry": 0.57, "isotope": "49Ti", "quadrupole_coupling_size_MHz": 1.85, "highest_NQR_line_MHz": 0.382}, "Zn": {"Vzz_1e21_V_per_m2": 2.25, "asymmetry": 0.21, "Vzz_axis": "along b", "isotope": "67Zn", "quadrupole_coupling_size_MHz": 6.65, "highest_NQR_line_MHz": 1.98}}}, "structure": {"cell": {"a": 4.077, "b": 11.905, "c": 4.14}, "sites": [["Ti", "2a", 0, 0, 0], ["Ti", "4i", 0, 0.3302, 0], ["Ti", "4j", 0, 0.1673, 0.5], ["Zn", "2c", 0.5, 0, 0.5]], "relaxed_in": "r²SCAN", "starting_structure": "a calculated one from the Alexandria database"}, "ground_state": {"method": "r²SCAN", "program": "dft", "energy_above_hull_meV_per_atom": 23, "magnetic_order": "antiferromagnetic"}, "notes_on_the_results": {"notes": ["At Ti1, Ti2 and Ti3, a coarser mesh of k-points may change the gradient by up to a quarter, or by 0.04 × 10²¹ V/m² where it is small."]}, "run_times": {"this_property": ["r²SCAN single point with electric field gradients, 2 runs (12 atoms, spin-polarised): 49 s (432 k-points) and 95 s (1,080 k-points) on 16 vCPUs (Intel Xeon)."]}}